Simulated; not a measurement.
{"formula": "WMo", "space_group": "Cmme", "property": "Bader charges", "method": {"name": "r²SCAN, with Bader's analysis of the density", "program": "our DFT code", "known_error": "In our tests on over 100 crystals, our DFT code's and VASP's mean charges of an element differed by 0.01 e in the median, and by about 0.3 e at most, in perchlorates, where our DFT code's match a calculation with all the electrons."}, "notes": ["A Bader charge is not an oxidation state: in a salt it's usually smaller, and in an alloy it also counts how the atoms share the space.", "Our own script averages the atoms' charges, and gives any maximum of the density on a bond between two like atoms of a non-metal or metalloid to those atoms.", "Electrons between the atoms, as in an electride, count as an atom's unless the density has a maximum there.", "The values leave out spin–orbit coupling."], "values": {"mean_charges_e": {"W": -0.05, "Mo": 0.05}, "mean_basin_volumes_Å3": {"W": 16.1, "Mo": 15.4}}, "structure": {"cell": {"a": 3.16, "b": 4.47, "c": 8.936}, "sites": [["W", "4g", 0, 0.25, 0.1255], ["Mo", "4g", 0, 0.25, 0.6246]], "relaxed_in": "r²SCAN", "starting_structure": "a calculated one from the Alexandria database"}, "ground_state": {"method": "r²SCAN", "program": "our DFT code", "energy_above_hull_meV_per_atom": 10, "magnetic_order": "none"}, "notes_on_the_results": {"notes": ["The remaining notes are on the crystal's structure and ground state.", "The crystal lies 10 meV per atom above another structure of this formula, one from OQMD in space group Pm-3m."]}, "run_times": {"this_property": ["Our DFT code, r²SCAN single point with Bader charges (4 atoms, 3,456 k-points): 30 s on 4 vCPUs (AMD EPYC)."]}}